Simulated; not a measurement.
{"step": "BH2* → BH* + H*", "face": "Rh(111)", "about": "Part of a network of reactions for the thermal atomic layer deposition of Rh on itself. The slab was cut from the crystal at rev-vdW-DF2's lattice (a = 3.811 Å), and is 6.6 Å thick, with its lowest 50% of atoms held. In rev-vdW-DF2's tests of this slab with Cl, CO and an adatom, a finer k-mesh than the energies' moved an energy of adsorption by up to 0.01 eV (0.6%), a wider cell (where the site was the same) by 0.04 eV (2.1%), and more held layers by 0.06 eV (3.0%), where the percentages are of those energies' mean size. The clean slab has no moment in rev-vdW-DF2, but r²SCAN+rVV10 has a magnetic state that is 3 meV an atom lower, which isn't used.", "method": "Plane-wave PAW DFT in our DFT code. rev-vdW-DF2 made the structures and vibrations, from starts that learned potentials proposed, and r²SCAN+rVV10, optB88-vdW and RPBE are single points on those structures. optB88-vdW is close kin to rev-vdW-DF2, so their agreement shows little, and RPBE has no dispersion, so it binds large fragments too weakly. A star marks what is adsorbed. Each fragment is alone in its cell on a clean face, where a film that grows is crowded and rough. Energies are electronic, with no zero-point energy unless they say so. The slab is Rh64, with its lowest 32 atoms held, in a cell of 1.01 nm² by 22.5 Å, with a dipole correction. Its k-mesh is 2×2 shifted for structures and 3×3 shifted for energies, which are extrapolated from a Gaussian smearing of 0.2 eV. Each energy had a search for lower electronic states. rev-vdW-DF2's also tested for a magnet, and the other methods have spin only where it found one. Wavenumbers are with the slab held still, so by the reduced mass the stretch of a bond to one of its atoms is too low, by up to about half where that atom is much the lighter. Reactants and products are each at their lowest found, and apart, from runs that aren't among those timed here. Atoms count as bonded within 1.22 times the sum of their covalent radii plus 0.1 Å, and hollows of different stacking aren't told apart.", "search": "The learned potential PET-MAD began 18 scans and 40 guesses with the bonds half made, and refined the lowest, which it also tried at 24 other places. Another learned potential climbed from 32 copies of the lowest tops. DFT tried 2 of the lowest paths, and a lower one may exist. Moves between sites and conformers are taken to be faster than the step. One calculator jumped between all these structures, which is the likely cause of any warning on its trajectory's energy.", "known_errors": ["Against 15 barriers of small molecules on Ru, Rh, Ir and NiAl, derived from measurements (three are those of functionals that match molecular beams, one of them RPBE), the mean absolute error was 0.41 eV (46% of the mean size) in rev-vdW-DF2, 0.50 (55%) in r²SCAN+rVV10, 0.35 (39%) in optB88-vdW and 0.16 (18%) in RPBE. On average rev-vdW-DF2 put the 7 from the gas 0.56 eV (77%) too low, the 5 splittings on the surface 0.29 eV (31%) too low and the 3 recombinations 0.28 eV (22%) too high. In rev-vdW-DF2, 29 differences between them of over 0.2 eV (0.87 on average) were 58% off, and 86% had the right sign. So rev-vdW-DF2 missed our pass mark (0.2 eV and 25%, with differences under 50% off and 85% right in sign). RPBE met it. Trends between faces are barely tested. No measured case had a halogen, a precursor or a large ligand, or was on Mo or a silicide.", "A random 162 steps were searched again on PET-MAD alone, about three times as hard and from another seed. In rev-vdW-DF2 its top was over 0.1 eV lower (about 14% of a typical barrier) in 24, and that much higher in 11. Only 10 of the lower ones were converged saddles that lead to the products, and those were at most 0.5 eV lower.", "As a test of the program alone, VASP made r²SCAN+rVV10 single points on the same structures for 1099 steps of smaller fragments without spin. Its barriers differed from our DFT code's by a mean 0.004 eV (0.6% of their mean size), and by at most 0.03."], "outcome": "The top is a saddle that was converged on DFT's forces, with a negative curvature along its mode. DFT relaxations from its two sides gave the structures before and after it. Those could stop at 0.05 eV/Å, so either may be a shelf and no true minimum.", "top_above_the_reactants_eV": {"rev-vdW-DF2": 0.01, "r²SCAN+rVV10": 0.01, "optB88-vdW": 0.01, "RPBE": 0.03, "range": "0.02 eV, of values near zero (0.00 eV without RPBE)"}, "reaction_energy_eV": {"rev-vdW-DF2": -0.19, "r²SCAN+rVV10": -0.2, "optB88-vdW": -0.18, "RPBE": -0.15, "range": "0.05 eV, 28% of their mean size (0.02 eV without RPBE)", "signs": "agree"}, "rates": {"about": "By transition-state theory, at kT/h over the highest in free energy of the top and the two sides, with no tunnelling, diffusion or count of equivalent paths. Where two fragments meet, a constant is per site, and is to be multiplied by both coverages. The adsorbate's atoms vibrate harmonically on a rigid slab, with imaginary modes and those under 50 cm⁻¹ raised to that, which understates the entropy of what is loosely bound.", "°C": [200, 300, 400], "forward": {"rev-vdW-DF2_zero_point_change_to_the_top_eV": -0.03, "rev-vdW-DF2_prefactor_over_the_top_at_300_°C_per_s": "9.4e+12", "log10_rate_constant_per_s": {"rev-vdW-DF2": [13.0, 13.1, 13.1], "r²SCAN+rVV10": [13.0, 13.1, 13.1], "optB88-vdW": [13.0, 13.1, 13.1], "RPBE": [13.0, 13.0, 13.1], "range": [0.0, 0.1, 0.0], "range_without_RPBE": [0.0, 0.0, 0.0]}}, "backward": {"rev-vdW-DF2_zero_point_change_to_the_top_eV": -0.01, "rev-vdW-DF2_prefactor_over_the_top_at_300_°C_per_s": "1.4e+13", "log10_rate_constant_per_s": {"rev-vdW-DF2": [10.8, 11.3, 11.7], "r²SCAN+rVV10": [10.7, 11.2, 11.6], "optB88-vdW": [10.9, 11.4, 11.8], "RPBE": [11.2, 11.6, 11.9], "range": [0.5, 0.4, 0.3], "range_without_RPBE": [0.2, 0.2, 0.2]}}}, "in_rev-vdW-DF2": {"apart": {"BH2*": "B to 3 Rh; H to 1 Rh", "BH*": "B to 3 Rh", "H*": "H to 3 Rh"}, "along_the_path": {"before": {"eV_against_the_top_on_the_structures_mesh": -0.01, "parting_B1–H2_Å": 1.52, "bonded": "B to 3 Rh; H to 1 Rh"}, "top": {"eV_against_the_top_on_the_structures_mesh": 0.0, "parting_B1–H2_Å": 1.8, "bonded": "B to 3 Rh; H to 1 Rh"}, "after": {"eV_against_the_top_on_the_structures_mesh": -0.24, "parting_B1–H2_Å": 3.19, "bonded": "B to 3 Rh; H to 3 Rh"}}, "at_the_top": {"bonds_to_the_slab_Å": {"B1–Rh(s)": [2.07, 2.1, 2.1], "H2–Rh(s)": [1.59]}, "own_bonds_Å": {"B1–H3": 1.21}, "bader_charge_e": 0.21, "bader_charges_e": {"B1": 0.81, "H2": -0.05, "H3": -0.55}, "work_function_eV": {"clean": 5.43, "with_it": 5.43}, "d_band_centre_of_the_bonded_atoms_when_clean_eV": -1.77, "largest_move_of_a_slab_atom_Å": 0.11, "wavenumbers_cm-1": "264i 296 302 337 524 538 728 1979 2514", "structure_Å": "B1 0.00 0.00 1.42; H2 -0.04 1.78 1.68; H3 0.00 -0.26 2.60; Rh(s) -1.39 -0.79 0.06; Rh(s) 1.38 -0.80 0.06; Rh(s) -0.01 1.60 0.11"}}, "run_times": ["a search for a fragment's poses with the learned potential PET-MAD (67 atoms): 87 s on 16 vCPUs (AMD EPYC).", "a search for a step's saddles with the learned potential PET-MAD (67 atoms): 511 s on 16 vCPUs (AMD EPYC).", "rev-vdW-DF2 search for a saddle and its ends in our DFT code, with the learned potential PET-MAD choosing the steps (67 atoms): 575 s on 16 vCPUs (AMD EPYC).", "rev-vdW-DF2 relaxation of a slab in our DFT code (64 atoms): 27 s on 16 vCPUs (AMD EPYC).", "rev-vdW-DF2 single point on a slab in our DFT code, with a search for lower electronic states, 3 runs (64 to 67 atoms): 21 to 402 s each on 16 vCPUs (AMD EPYC).", "r²SCAN+rVV10 single point on a slab in our DFT code, with a search for lower electronic states, 2 runs (64 to 67 atoms): 103 to 180 s each on 16 vCPUs (AMD EPYC).", "optB88-vdW single point on a slab in our DFT code, with a search for lower electronic states, 2 runs (64 to 67 atoms): 43 to 64 s each on 16 vCPUs (AMD EPYC).", "RPBE single point on a slab in our DFT code, with a search for lower electronic states, 2 runs (64 to 67 atoms): 26 to 68 s each on 16 vCPUs (AMD EPYC).", "searches for saddles and their ends with a learned potential, and not DFT (67 atoms): 28 s on one shared H100.", "rev-vdW-DF2 force constants of an adsorbate by finite differences in our DFT code (67 atoms): 321 s on 16 vCPUs (AMD EPYC)."]}